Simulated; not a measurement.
{"formula": "Ni6OF11", "space_group": "Amm2", "property": "relaxed structure and formation energy", "method": {"name": "r²SCAN+U (U = 2.4 eV on Ni)", "program": "dft", "known_error": "On oxides and halides with a U in our tests, it missed measured formation enthalpies by 0.03 eV per atom and volumes by 1% on average. Its competing phases and elements may have used any of our builds. Put on one zero, their energies agreed within 0.13 meV per atom in nine of ten, but about one magnetic run in fifty ended in another state."}, "notes": ["A learned potential took the relaxation's first steps, and DFT finished it. No distortion of lower symmetry was looked for, except any that an order of spins or orbitals brings, so the crystal may be unstable against one.", "The hull is built from a list of measured and predicted phases of these elements, in the same method. Most of those were relaxed by a learned potential and then loosely by DFT, which in a few left the potential's cell as it was.", "The energies of the metals with a U, and of O₂, F₂ and Cl₂, each have a shift that is fitted to measured formation enthalpies.", "In our tests on fluorides of Cr and Co, the method favoured the metal's higher valence by about 0.2 eV per metal atom, which bears on the energy above the hull.", "A label such as Ni1 counts that element's sites, in the structure's order.", "The formation energy is relative to Ni's fitted energy, O₂'s fitted energy and F₂'s fitted energy.", "In our tests on five chlorides and bromides, the gap in r²SCAN with a U was up to 1.5 eV too narrow. We have tested no fluoride, whose gap may be several eV too narrow.", "r²SCAN+U can choose the wrong magnetic order, or give one to a crystal that really has none."], "values": {"formation_energy_eV_per_atom": -2.151, "energy_above_hull_meV_per_atom": 34, "band_gap_eV": 1.01, "density_g_per_cm3": 4.81, "volume_Å3_per_atom": 11.07, "magnetic_order": "antiferromagnetic", "kind_of_order_is_decided_in_this_method": true, "net_moment_μB_per_formula_unit": 0.0, "dimensions_of_bonding": 3, "is_polar": true, "nearest_neighbours_Å": {"Ni–O": 1.91, "Ni–F": 1.99}, "neighbours": {"Ni1, Ni3, Ni5 and Ni6": "6 F at 1.99 to 2.01 Å [NiF₆ octahedron, angles 81 to 100°]", "Ni2": "1 O at 1.91 Å and 5 F (1 at 2.00 and 4 at 2.02 Å) [NiOF₅ octahedron, angles 81 to 99°]", "Ni4": "2 O at 1.95 Å and 4 F (2 at 2.01 and 2 at 2.05 Å) [NiO₂F₄ octahedron, angles 80 to 103°]", "O": "3 Ni (1 at 1.91 and 2 at 1.95 Å)", "F1, F2, F3, F4, F5, F6, F7 and F8": "3 Ni at 1.99 to 2.05 Å"}, "shortest_distances_of_other_pairs_Å": {"Ni–Ni": 3.06}, "lowest_mixture_of_other_formulas": [{"formula": "NiF2", "space_group": "P4_2/mnm", "share_of_atoms": 0.917, "formation_energy_eV_per_atom": -2.309, "structure_is_from": "the Materials Project"}, {"formula": "Ni7O8", "space_group": "Fm-3m", "share_of_atoms": 0.059, "formation_energy_eV_per_atom": -1.166, "structure_is_from": "our own calculations"}, {"formula": "O2", "share_of_atoms": 0.024}], "energy_above_that_mixture_meV_per_atom": 34}, "structure": {"cell": {"a": 3.062, "b": 6.621, "c": 19.662}, "sites": [["Ni", "2a", 0, 0, 0], ["Ni", "2a", 0, 0, 0.3286], ["Ni", "2a", 0, 0, 0.6643], ["Ni", "2b", 0.5, 0, 0.1702], ["Ni", "2b", 0.5, 0, 0.4969], ["Ni", "2b", 0.5, 0, 0.8325], ["O", "2a", 0, 0, 0.2316], ["F", "2a", 0, 0, 0.1012], ["F", "2a", 0, 0, 0.4306], ["F", "2a", 0, 0, 0.5632], ["F", "2a", 0, 0, 0.7661], ["F", "2a", 0, 0, 0.8983], ["F", "4e", 0.5, 0.1963, 0.665], ["F", "4e", 0.5, 0.1976, 0.9987], ["F", "4e", 0.5, 0.1982, 0.3325]], "relaxed_in": "r²SCAN+U (U = 2.4 eV on Ni)", "before_relaxation": {"source": "a calculated one from the Materials Project", "space_group": "Amm2", "cell": {"a": 3.085, "b": 6.662, "c": 19.907}, "sites": [["Ni", "2a", 0, 0, 0], ["Ni", "2a", 0, 0, 0.3296], ["Ni", "2a", 0, 0, 0.6642], ["Ni", "2b", 0.5, 0, 0.169], ["Ni", "2b", 0.5, 0, 0.4967], ["Ni", "2b", 0.5, 0, 0.8323], ["O", "2a", 0, 0, 0.2301], ["F", "2a", 0, 0, 0.1009], ["F", "2a", 0, 0, 0.4311], ["F", "2a", 0, 0, 0.5627], ["F", "2a", 0, 0, 0.7659], ["F", "2a", 0, 0, 0.8981], ["F", "4e", 0.5, 0.1956, 0.665], ["F", "4e", 0.5, 0.1967, 0.9988], ["F", "4e", 0.5, 0.1983, 0.3314]]}}, "notes_on_the_results": {"notes": ["Through their 6 F, Ni1, Ni3, Ni5 and Ni6 each share edges with 2 Ni, and corners with 8 Ni (Ni–F–Ni 130 to 132°). Through its 1 O and 5 F, Ni2 shares edges with 2 Ni, and corners with 8 Ni (Ni–O/F–Ni 128 to 131°). Through its 2 O and 4 F, Ni4 shares edges with 2 Ni, and corners with 8 Ni (Ni–O/F–Ni 128 to 132°).", "Another structure of this formula, one from the Materials Project in space group Pm, is level with the crystal, and has nearly the same volume.", "Occupations of the d shells' natural orbitals, out of 1 for each spin, with U = 2.4 eV on Ni: Ni1, majority 1.00 × 5 and minority 1.00 × 3, 0.10 × 2; Ni2, majority 1.00 × 4, 0.99 and minority 1.00 × 2, 0.91, 0.15, 0.10; Ni3, majority 1.00 × 5 and minority 1.00 × 3, 0.10 × 2; Ni4, majority 1.00 × 5 and minority 1.00, 0.94 × 2, 0.16, 0.13. Other sites are left out.", "Whether the band gap is direct is left open, since the calculated cell, of 36 atoms, is nearly 6 copies of a smaller one, whose bands it folds together."]}, "run_times": {"relaxation_and_ground_state": ["The learned potential PET-OMat, first guess at the structure, which DFT may not use (18 atoms): 11 s on 4 vCPUs (AMD EPYC).", "r²SCAN+U single point, 41 runs: from 12 s (18 atoms, 35 k-points, light settings) to 48 s (36 atoms, 20 k-points, spin-polarised, light settings) on 4 vCPUs (Intel Xeon), summing to 19 min.", "r²SCAN+U single point, 17 runs (spin-polarised): from 10 s (36 atoms, 40 k-points, light settings) to 2.1 min (36 atoms, 96 k-points) on 16 vCPUs, summing to 9.4 min.", "r²SCAN+U relaxation, 4 runs (spin-polarised): from 19 s (18 atoms, 112 k-points, 5 steps) to 2.7 min (36 atoms, 96 k-points, 4 steps) on 16 vCPUs, summing to 4.0 min.", "r²SCAN+U single point with band energies, 3 runs (36 atoms, 96 k-points, spin-polarised): from 2.0 min (bands at 19 k-points) to 2.2 min (bands at 52 k-points) on 16 vCPUs (Intel Xeon), summing to 6.4 min.", "Together these used 6.6 vCPU-hours."]}}